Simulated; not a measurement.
{"formula": "BaPd4B", "space_group": "P6/mmm", "property": "electric field gradients and quadrupole couplings", "method": {"name": "r²SCAN", "program": "our DFT code", "known_error": "In our tests on 74 crystals, 83 quadrupole couplings of various elements lay typically 10% from the measured ones, and within 25% four times in five, though small ones can be far off."}, "notes": ["The gradients are for atoms at rest. Vzz is the tensor's principal value of largest size. A coupling is the size of eQVzz/h, for the isotope's tabulated quadrupole moment Q (Stone, IAEA, INDC(NDS)-0833, 2021). A site's number counts its element's sites in the structure's order."], "caution": "Some of these results are doubtful; see the notes after them.", "values": {"sites": {"Ba1": {"Vzz_1e21_V_per_m2": 13.2, "asymmetry": 0.0, "isotope": "137Ba", "quadrupole_coupling_size_MHz": 75.2, "highest_NQR_line_MHz": 37.6}, "Ba2": {"Vzz_1e21_V_per_m2": 22.6, "asymmetry": 0.0, "isotope": "137Ba", "quadrupole_coupling_size_MHz": 129, "highest_NQR_line_MHz": 64.4}, "Pd1": {"Vzz_1e21_V_per_m2": -7.98, "asymmetry": 0.0, "isotope": "105Pd", "quadrupole_coupling_size_MHz": 127, "highest_NQR_line_MHz": 38.2}, "Pd2": {"Vzz_1e21_V_per_m2": -10.1, "asymmetry": 0.92, "isotope": "105Pd", "quadrupole_coupling_size_MHz": 162, "highest_NQR_line_MHz": 43.4}, "B": {"Vzz_1e21_V_per_m2": -0.65, "asymmetry": 0.0, "Vzz_axis": "along c", "isotope": "11B", "quadrupole_coupling_size_MHz": 0.634, "highest_NQR_line_MHz": 0.317}}}, "structure": {"cell": {"a": 5.645, "c": 7.528}, "sites": [["Ba", "1a", 0, 0, 0], ["Ba", "1b", 0, 0, 0.5], ["Pd", "2c", "1/3", "2/3", 0], ["Pd", "6i", 0.5, 0, 0.3058], ["B", "2d", "1/3", "2/3", 0.5]], "relaxed_in": "r²SCAN", "starting_structure": "a calculated one from the Open Quantum Materials Database"}, "ground_state": {"method": "r²SCAN", "program": "our DFT code", "energy_above_hull_meV_per_atom": 12, "magnetic_order": "none"}, "notes_on_the_results": {"notes": ["By Löwdin's projections, B's p orbital along the axis of Vzz holds 0.92 electrons, and the two across it 0.74 each on average. These counts move charge from anions to cations, so they compare only between sites with like neighbours, and to about 0.03 electron. In our tests an imbalance of under 0.2 electron followed the gradient poorly.", "The gradient at Pd1 and Pd2 is what is left of large parts that cancel. In our repeats of gradients over 0.3 × 10²¹ V/m² that passed our other checks, our DFT code's and VASP's sizes differed by over a quarter at 3 of 36 sites of Pd and 12 of 55 of Pt.", "At Ba1, Ba2, Pd1 and Pd2, a coarser mesh of k-points may change the gradient by up to a quarter, or by 0.04 × 10²¹ V/m² where it is small.", "Where the asymmetry is near 1, Vzz's sign and axis say little.", "The remaining notes are on the crystal's structure and ground state.", "The crystal lies 12 meV per atom above another structure of this formula, one from the Materials Project in space group Pnma."]}, "run_times": {"this_property": ["Our DFT code, r²SCAN single point with electric field gradients (12 atoms, 1,089 k-points): 8 s on 16 vCPUs (AMD EPYC).", "Our DFT code, r²SCAN single point with electric field gradients (12 atoms, 567 k-points): 15 s on 4 vCPUs (AMD EPYC).", "Our DFT code, r²SCAN single point (12 atoms, 567 k-points): 20 s on 4 vCPUs (AMD EPYC).", "Together these used 4.5 vCPU-minutes."]}}